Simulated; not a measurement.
{"formula": "Sr3S2I2", "space_group": "C2/m", "property": "orbital make-up of the electronic states", "method": {"name": "r²SCAN+rVV10, with Löwdin's projections of the states", "program": "our DFT code", "known_error": "In our tests on 61 crystals, our DFT code and VASP agreed within 0.05 eV on a centre and 1 point on a share nine times in ten, but another choice of orbitals often changes a share by 10 to 60% of itself, and typically moves a centre by 0.1 eV, or by 0.3 for an early metal's d and 0.7 for a metal's p."}, "notes": ["Our DFT code projects the states on free atoms' orbitals, made orthogonal by Löwdin's method, and our own script averages over energy, so counts and shares are approximate.", "A shell's centre is the mean energy of the middle 80% of its filled states, over all its element's atoms, and its marks are the means around their 10% and 90% points. Its count includes its share of the bonds, so a formally empty shell has one too.", "Energies are from the valence-band top, and states are counted down to −17 eV. A shell may have gaps between its marks, so its centre is a mean and needn't be a level. Weight in a distant band can pull a mark far out, and the centre too.", "The shares of the highest filled and the lowest empty state are means over any states that are degenerate with them. Those within 0.3 eV can differ, since a flatter band nearby can outweigh that state.", "The rest of the states lies in shells that aren't named, such as most elements' outer s, or in no orbital, as between the atoms. Most metals' empty p shells aren't projected on, so their neighbours' counts and shares take in part of that weight.", "The empty d shell of Sr is projected on for the shares, and not for the counts.", "The d shell of Sr is wide enough to take in part of the neighbours' states, so its weight in the filled states can be too high.", "These states are calculated without spin–orbit coupling, which would split I 5p.", "The remaining notes are on the crystal's structure and ground state.", "The gap in r²SCAN+rVV10 is typically 20 to 30% too narrow, by our tests."], "structure": {"cell": {"a": 14.441, "b": 4.281, "c": 8.089, "beta": 97.75}, "sites": [["Sr", "2a", 0, 0, 0], ["Sr", "4i", 0.234, 0, 0.7757], ["S", "4i", 0.3691, 0, 0.0828], ["I", "4i", 0.1226, 0, 0.3832]], "relaxed_in": "r²SCAN+rVV10", "starting_structure": "a calculated one from the Alexandria database"}, "values": {"filled_shells": {"S 3p": {"electrons_per_atom": 5.5, "centre_eV": -0.74, "lower_mark_eV": -1.6, "upper_mark_eV": -0.3}, "I 5p": {"electrons_per_atom": 5.7, "centre_eV": -1.64, "lower_mark_eV": -2.4, "upper_mark_eV": -0.7}}, "shares_within_0.3_eV_of_the_valence_band_top_percent": {"S 3p": 76, "I 5p": 14, "Sr 4d": 8, "the rest": 2}, "shares_within_0.3_eV_of_the_conduction_band_bottom_percent": {"Sr 4d": 93, "I 5p": 1, "S 3p": 1, "the rest": 5}, "shares_of_the_highest_filled_state_percent": {"S 3p": 79, "I 5p": 15, "Sr 4d": 4, "the rest": 2}, "shares_of_the_lowest_empty_state_percent": {"Sr 4d": 93, "I 5p": 1, "the rest": 6}}, "ground_state": {"method": "r²SCAN+rVV10", "program": "our DFT code", "energy_above_hull_meV_per_atom": 64, "magnetic_order": "none"}, "run_times": {"this_property": ["Our DFT code, r²SCAN+rVV10 single point with density of states, 2 runs (7 atoms, 108 k-points, 1,372-point k-mesh for the density of states): 23 to 47 s each on 16 vCPUs (Intel Xeon).", "Of these, the runs added for the analysis of the shells (methods run: r²SCAN+rVV10) used 6.1 vCPU-minutes.", "Of these, the runs added for the analysis of the band edges (methods run: r²SCAN+rVV10) used 13 vCPU-minutes.", "A calculation may also rest on runs that weren't added for it."]}}